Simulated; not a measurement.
{"formula": "Sr3PN", "space_group": "Pm-3m", "property": "orbital make-up of the electronic states", "method": {"name": "r²SCAN+rVV10, with Löwdin's projections of the states", "program": "our DFT code", "known_error": "In our tests on 61 crystals, our DFT code and VASP agreed within 0.05 eV on a centre and 1 point on a share nine times in ten, but another choice of orbitals often changes a share by 10 to 60% of itself, and typically moves a centre by 0.1 eV, or by 0.3 for an early metal's d and 0.7 for a metal's p."}, "notes": ["Our DFT code projects the states on free atoms' orbitals, made orthogonal by Löwdin's method, and our own script averages over energy, so counts and shares are approximate.", "A shell's centre is the mean energy of the middle 80% of its filled states, over all its element's atoms, and its marks are the means around their 10% and 90% points. Its count includes its share of the bonds, so a formally empty shell has one too.", "What a shell has below the lowest energy that is counted, as in the 2s bands of N, O and F, is left out, so its count can be short.", "Energies are from the valence-band top, and states are counted down to −12 eV. A shell may have gaps between its marks, so its centre is a mean and needn't be a level. Weight in a distant band can pull a mark far out, and the centre too.", "The shares of the highest filled and the lowest empty state are means over any states that are degenerate with them. Those within 0.3 eV can differ, since a flatter band nearby can outweigh that state.", "The rest of the states lies in shells that aren't named, such as most elements' outer s, or in no orbital, as between the atoms. Most metals' empty p shells aren't projected on, so their neighbours' counts and shares take in part of that weight.", "The empty d shell of Sr is projected on for the shares, and not for the counts.", "The d shell of Sr is wide enough to take in part of the neighbours' states, so its weight in the filled states can be too high."], "caution": "The crystal's structure or ground state is in some doubt; see the notes after the results.", "values": {"filled_shells": {"P 3p": {"electrons_per_atom": 4.8, "centre_eV": -1.69, "lower_mark_eV": -2.5, "upper_mark_eV": -1.3}, "N 2p": {"electrons_per_atom": 4.9, "centre_eV": -1.31, "lower_mark_eV": -2.4, "upper_mark_eV": -0.5}}, "shares_within_0.3_eV_of_the_valence_band_top_percent": {"N 2p": 79, "Sr 4d": 8, "P 3p": 6, "the rest": 6}, "shares_within_0.3_eV_of_the_conduction_band_bottom_percent": {"Sr 4d": 87, "P 3p": 3, "the rest": 10}, "shares_of_the_highest_filled_state_percent": {"N 2p": 83, "P 3p": 11, "the rest": 6}, "shares_of_the_lowest_empty_state_percent": {"Sr 4d": 91, "the rest": 9}}, "structure": {"cell": {"a": 5.03}, "sites": [["Sr", "3c", 0, 0.5, 0.5], ["P", "1a", 0, 0, 0], ["N", "1b", 0.5, 0.5, 0.5]], "relaxed_in": "r²SCAN+rVV10", "starting_structure": "a calculated one from the Materials Project"}, "ground_state": {"method": "r²SCAN+rVV10", "program": "our DFT code", "energy_above_hull_meV_per_atom": 61, "magnetic_order": "none"}, "notes_on_the_results": {"notes": ["The remaining notes are on the crystal's structure and ground state.", "The crystal lies 61 meV per atom above another structure of this formula, one from our own calculations in space group Pnma.", "At its size, the gap in r²SCAN+rVV10 is typically 20 to 40% too narrow, by our tests, and can be under half the real one."]}, "run_times": {"this_property": ["Our DFT code, r²SCAN+rVV10 single point with density of states, 2 runs (5 atoms, 6×6×6 k-mesh, 11×11×11 k-mesh for the density of states): 10 to 11 s each on 4 vCPUs (AMD EPYC).", "Of these, the runs added for the analysis of the shells (methods run: r²SCAN+rVV10) used 44 vCPU-seconds.", "Of these, the runs added for the analysis of the band edges (methods run: r²SCAN+rVV10) used 40 vCPU-seconds.", "A calculation may also rest on runs that weren't added for it."]}}